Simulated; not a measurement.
{"formula": "PbU2S5", "space_group": "P2_1/c", "property": "magnetic ground state among collinear orders", "method": {"name": "r²SCAN", "program": "dft", "known_error": "On compounds of Ce, Yb and the actinides in our tests, it told rightly whether a magnet has a net moment or is an antiferromagnet in 29 of 41, and gave moments to 30 of 43 that have no magnetic order."}, "notes": ["The moments are spins alone, and a site's is that within a sphere whose radius is about 0.4 of its atom's shortest bond.", "A label such as U1 counts that element's sites, in the structure's order.", "The values with spin–orbit coupling rest on a further run, with no atom moved and the spins started along c. All the others leave it out. A small change in an actinide's spin doesn't show that the coupling matters little.", "A partly filled 5f shell has several states in r²SCAN, and a calculation can end in one that is up to 0.1 eV per atom above the lowest, with another gap and another ranking of the magnetic orders.", "The moments on uranium are the spins alone, without the orbital moment, which opposes the spin and is usually as large or larger. The real moments on uranium, and their order, may be quite different, or they may vanish.", "r²SCAN puts the filled 5f levels of uranium too high and the empty ones too low, so the real gap may be much wider than r²SCAN's."], "caution": "Some of these results are doubtful; see the notes after them.", "values": {"magnetic_order": "ferromagnetic", "kind_of_order_is_decided_in_this_method": true, "net_moment_μB_per_formula_unit": 4.0, "magnetisation_T": 0.25, "site_moments_μB": {"U1": 1.85, "U2": 1.99, "S1": -0.05, "S2": -0.05, "S3": -0.06, "S4": -0.06, "S5": -0.07}, "with_spin_orbit": {"sizes_of_spin_moments_μB": {"U": {"from": 1.71, "to": 1.87}}, "net_spin_moment_μB_per_formula_unit": 3.77}, "without_it_on_the_same_k_points": {"sizes_of_spin_moments_μB": {"U": {"from": 1.85, "to": 1.99}}, "net_spin_moment_μB_per_formula_unit": 4.0}}, "structure": {"cell": {"a": 8.318, "b": 7.587, "c": 11.813, "beta": 90.25}, "sites": [["Pb", "4e", 0.0242, 0.0052, 0.3194], ["U", "4e", 0.2546, 0.5757, 0.5064], ["U", "4e", 0.4973, 0.0174, 0.6789], ["S", "4e", 0.036, 0.1566, 0.912], ["S", "4e", 0.2728, 0.6966, 0.2824], ["S", "4e", 0.2787, 0.1588, 0.1861], ["S", "4e", 0.2853, 0.5448, 0.9995], ["S", "4e", 0.4548, 0.1588, 0.9007]], "relaxed_in": "r²SCAN", "starting_structure": "a calculated one from the Materials Project"}, "ground_state": {"method": "r²SCAN", "program": "dft", "energy_above_hull_meV_per_atom": 0}, "notes_on_the_results": {"notes": ["By their coarse meshes of k-points, the list's energies can be several meV off.", "The pairs that S bridges at over 140° are U–S–U at 5.42 Å (147°).", "This is the lowest state found from 19 collinear starts. The list's distances and energies, per U, are from rougher runs with fewer k-points, on the structure relaxed from parallel spins. With the two compared states relaxed and with the full k-points, the best other state lies 7.3 meV per U higher. The list leaves out further states, from +11.0 up.", "The ground state's band edges weren't searched for again with spin–orbit coupling, so its gap with that may be too wide."]}}